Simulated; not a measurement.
{"formula": "KY(TeO3)2", "space_group": "Pnma", "property": "relaxed structure and ground state", "method": {"name": "B3LYP", "program": "dft", "in_general": "The crystal is relaxed with density functional theory in a plane-wave PAW code, using B3LYP, a hybrid functional that was fitted to molecules, with a fifth of exact exchange, with spin. DFT starts from a learned potential's guess (PET-MAD or PET-OMat) where that lies near the starting structure, and from the starting structure too where the guess goes far. A few collinear magnetic orders are tried wherever a moment survives, and the relaxation keeps the starting symmetry unless such an order lowers it. All this is at 0 K, for perfectly ordered crystals, without zero-point energy, spin–orbit coupling, a Hubbard U or long-range dispersion forces. Here r²SCAN relaxes each crystal first and searches its magnetic orders. B3LYP then relaxes it again on a coarser k-mesh, and its energy is corrected to the usual mesh by the change that r²SCAN shows between the two. In HSE06, where we tested it, that leaves an error of about 2 meV per atom in an insulator, and up to 20 in a metal. Where both functionals give a crystal no moments and a gap of over 0.15 eV, and r²SCAN shows that the coarser mesh displaces its structure, that is corrected in the same way."}, "values": {"volume_Å3_per_atom": 19.06, "density_g_per_cm3": 4.17, "formation_energy_eV_per_atom": -2.008, "band_gap_eV": 5.0, "least_direct_gap_eV": 5.0, "magnetic_order": "none"}, "structure": {"cell": {"a": 14.008, "b": 6.043, "c": 9.007}, "sites": [["K", "4c", 0.1169, 0.25, -0.0096], ["Y", "4c", 0.3991, 0.25, 0.7962], ["Te", "4c", 0.2024, 0.25, 0.5041], ["Te", "4c", 0.4281, 0.25, 0.2184], ["O", "4c", 0.3298, 0.25, 0.5665], ["O", "4c", 0.4685, 0.25, 0.0218], ["O", "8d", -0.0002, 0.5146, 0.7932], ["O", "8d", 0.2088, 0.0096, 0.3742]], "relaxed_in": "B3LYP", "starting_structure": "a measured one from the Crystallography Open Database", "before_relaxation": {"space_group": "Pnma", "cell": {"a": 13.563, "b": 5.991, "c": 8.56}, "sites": [["K", "4c", 0.1296, 0.25, 0.0043], ["Y", "4c", 0.409, 0.25, 0.7878], ["Te", "4c", 0.197, 0.25, 0.5042], ["Te", "4c", 0.4202, 0.25, 0.2213], ["O", "4c", 0.3311, 0.25, 0.5528], ["O", "4c", 0.4783, 0.25, 0.0248], ["O", "8d", 0.0104, 0.5127, 0.8066], ["O", "8d", 0.2007, 0.0116, 0.3676]]}}, "measured": ["Measured at 298 K: a = 13.563 Å, b = 5.991 Å and c = 8.560 Å (Kim et al., Inorganic Chemistry, 2014; COD 4341954). The relaxed volume is 9.6% larger. In the measured cell, the relaxed fractional coordinates put every atom within 0.21 Å of its measured place."], "notes_on_the_results": {"notes": ["Relaxed KY(TeO₃)₂: space group Pnma, 40 atoms in the primitive cell, 19.06 Å³ per atom, 4.17 g/cm³", "Neighbours: K has 8 O at 2.90 to 3.19 Å. Y has 6 O (1 at 2.25, 2 at 2.28 and 3 at 2.29 Å) [YO₆ octahedron, angles 87 to 93°]. Te1 and Te2 have 3 O at 1.86 to 1.87 Å [TeO₃ trigonal pyramid]. O1 and O3 have 1 Te at 1.87 Å, 1 Y at 2.28 to 2.29 Å and 2 K at 2.90 to 3.19 Å. O2 has 1 Te at 1.86 Å and 1 Y at 2.25 Å. O4 has 1 Te at 1.87 Å, 1 Y at 2.29 Å and 1 K at 3.08 Å. The shortest K–Y distance is 4.00 Å.", "Formation energy: −2.008 eV per atom, from bcc K (space group Im-3m), hcp Y (space group P6_3/mmc, antiferromagnetic in the lowest state that our search found in B3LYP, unlike the real metal), trigonal Te (space group P3_121) and O₂ molecules.", "Magnetism: no moments.", "r²SCAN had relaxed the crystal to 17.61 Å³ per atom.", "Band gap (B3LYP): 5.00 eV, direct, at Γ. On this structure r²SCAN's gap is 3.78 eV, and direct."]}, "run_times": {"this_calculation": ["The learned potential PET-MAD, first guess at the structure, which DFT may not use (40 atoms): 13 s on 4 vCPUs (AMD EPYC).", "r²SCAN single point, 3 runs (40 atoms): from 11 s (48 k-points) to 12 s (60 k-points) on 16 vCPUs (AMD EPYC), summing to 35 s.", "r²SCAN single point (40 atoms, 6 k-points): 17 s on 4 vCPUs (AMD EPYC).", "r²SCAN relaxation (40 atoms, 18 k-points, 7 steps): 14 s on 16 vCPUs (AMD EPYC).", "B3LYP relaxation (40 atoms, 6 k-points, 8 steps): 2.7 min on 16 vCPUs (Intel Xeon).", "r²SCAN single point with band energies, 2 runs (40 atoms, 12 k-points): 16 s (bands at 7 k-points) and 27 s (bands at 80 k-points) on 16 vCPUs (AMD EPYC).", "B3LYP single point (40 atoms, 8 k-points): 15 s on 32 vCPUs (AMD EPYC).", "Together these used 77 vCPU-minutes."]}}